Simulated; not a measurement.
{"reaction": "[Y(C₂H₃O₂)(H₂O)₆]²⁺ + C₂H₃O₂⁻ ⇌ [Y(C₂H₃O₂)₂(H₂O)₅]⁺ + H₂O", "what": "Binding of C₂H₃O₂⁻, to give Y(III) with 2 × acetate, at a net charge of +1", "ligand": {"name": "acetate", "as_a_neutral_molecule": "C₂H₄O₂", "SMILES_without_its_movable_protons,_and_with_its_donors_numbered": "[O-:1]C(C)=[O:2]"}, "about": "An equilibrium in water at 25 °C and infinite dilution, of the sort that decides what wet etches, cleans and polishes dissolve and keep in solution. A complex here has one central atom, and is given in its lowest form found, with whatever number of bound waters that has. Ions and ligands are crossed to fill series, so many of these species would really precipitate, polymerise or react further, or form too slowly to be seen, and none of that is considered.", "series": ["Binding of C₂H₃O₂⁻, to give M(III) with 2 × acetate, at a net charge of +1", "Binding of L, with a charge of −1, to give Y(III) with 2 × L, at a net charge of +1", "Binding of C₂H₃O₂⁻, to give Y(III) with n × acetate, at a net charge of +3 − n"], "method": {"solvent": "There are two models of the water, both inside a continuum. The fuller one gives each solute 12 explicit outer waters, beyond any that are bound to its centre. The other has no outer waters. The continuum has no hydrogen bonds, and hydrates small or highly charged ions too weakly, so without outer waters a reaction that neutralises charge is often too favourable by many powers of ten.", "structures": "The learned potential OrbMol-v2, with a cheap continuum and corrections from DFT, searched the number of bound waters, the donors, the protons' places, the shape and the conformation. The lowest forms were then relaxed in B3LYP-D4 by PySCF, in C-PCM water with SMD's radii, with def2-SVP on H to F, def2-TZVP on heavier atoms (less the main groups' f functions), and diffuse functions on N, chalcogens and halogens. They were ranked by their free energy in ωB97M-V, the main method, less 8 kJ/mol for each bound water, which is our estimate of its gain from outer waters. The lowest was given outer waters, as were any close second and any likely form with one or two more bound waters, which may last only among outer ones. The lowest of those was then taken, by that method and the potential's vibrations, or by DFT's own where those were in doubt. It's used in every method. The model with no outer waters uses the form from which that cluster was begun, which needn't be its own lowest. Except under its clusters, a species is described below as it is with no outer waters.", "outer_waters": "The learned potential searched about 250 arrangements of the outer waters on that form, and B3LYP-D4 relaxed the whole of the likeliest cluster in which the solute keeps its protons and ligands. Its vibrations are from one-sided differences of DFT's forces, less the potential's estimate of their anharmonic error. A solute X has the chemical potential of X(H₂O)₁₂, less that of (H₂O)₁₂ at a twelfth of the liquid's concentration. One minimum so stands for the liquid's many arrangements. Bound waters may come off as it relaxes, which leaves more than 12 outer ones, and those further ones are subtracted at water's own chemical potential. The solute's conformation isn't searched again among the waters, so it may keep an inner hydrogen bond that they would really open. A free ligand, or an ion with only water's ligands, usually has the mean of two or three independent searches. Any CCSD(T) value with outer waters is ωB97M-V's, plus what CCSD(T) changes in the reaction without them, in which each proton is for this counted as H₃O⁺ less H₂O. There is none if a species has another form among the waters.", "free_energies": "All methods share the terms for nuclear motion: a rigid rotor with B3LYP-D4's unscaled harmonic vibrations, from differences of its forces, with Grimme's free-rotor entropy for modes under about 100 cm⁻¹. Small imaginary wavenumbers, which waters' nearly free turns often give, count as real. The terms include the spin's multiplicity and the symmetry number, which for a complex and its clusters is that of its donors on the nearest ideal polyhedron, halved if it's chiral and its ligand isn't. A linear complex has the whole molecule's, if that is larger. Other forms, conformers and orbital degeneracy aren't counted. Solutes are at 1 mol/L, and water is the pure liquid.", "energies": "Final energies are single points by PySCF, in the def2-TZVPD basis with density fitting, in SMD's continuum of water at 25 °C, with SMD18's radii for Br and I and at least 2 Å for each metal. Elements past Kr have def2's scalar-relativistic core potentials, and there is no other relativity, no spin–orbit coupling and no counterpoise correction. The second continuum is C-PCM, with 1.2 times the van der Waals radii (1.32 Å for H, and at least 2.4 Å for metals) and no surface tensions. The values in a vacuum are on the same structures. There most ions with two or more negative charges don't bind their last electrons, which only the basis holds in.", "water": "With outer waters, a water molecule's chemical potential is the step from (H₂O)₁₂ to (H₂O)₁₃, by the means of about 16 searches of each. Without them, it's that of one molecule in the continuum, at 55.34 mol/L.", "properties": "Charges, spins and Wiberg's bond orders are of ωB97M-V's orbitals in SMD, in intrinsic atomic orbitals that are built on the free atoms' Hartree–Fock orbitals. The frontier levels are that calculation's too, where the lowest empty one is often a diffuse state, and the dipole is about the centre of mass.", "tests": "Of 464 species that were searched again with twice the starts, 13 came out over 14 kJ/mol lower with outer waters, which is 2.5 powers of ten in a constant, and 13 as much higher. The largest fall was 25 kJ/mol. Of 925 searches of outer waters on ions that had several, 1 ended over 25 kJ/mol above their middle one, or the lower of two. Such a stray is left out, but wouldn't be noticed in a complex with a ligand, which nearly always has only one. In 189 reactions with no outer waters, ωB97M-V/def2-QZVPPD was 2.9 kJ/mol from the main method on average (4.2% of their free energies' mean size). In 189 reactions with no outer waters, ωB97M-V by Psi4 was 0.9 kJ/mol from the main method on average (1.3% of their free energies' mean size).", "runs": "The runs below include those on rival forms, whose warnings needn't apply to the forms that are used."}, "results": [{"model": "with 12 outer waters", "equation": "[Y(C₂H₃O₂)(H₂O)₆]²⁺ + C₂H₃O₂⁻ ⇌ [Y(C₂H₃O₂)₂(H₂O)₅]⁺ + H₂O", "known_error": "Against 553 binding constants that were measured, or follow from measured constants, ωB97M-V's values with 12 outer waters were 2.5 powers of ten off on average (50% of their mean size), with a mean error of +1.8. The other methods' average misses were: PBE0-D3(BJ) 3.3, r²SCAN-D4 2.9, CCSD(T) 2.5 (on 131). Between like-charged cases that differ only in the ion or the ligand, the 2741 changes were off by 67% of their measured mean size, and 92% of the 1754 of a power of ten or more had the right sign. Within one oxidation state, the 2708 changes were off by 67% of their measured mean size, and 92% of the 1736 of a power of ten or more had the right sign. The check of ωB97M-V, whose marks were 2 powers of ten, 50% and 85%, was missed. For the 270 with a ligand that we class, like this one, as binding by one donor, the mean error was +0.3, with a standard deviation of 1.9. For the 137 with this case's charges, the mean error was +1.3, with a standard deviation of 2.0. For the 5 with this ion, the mean error was +0.7, with a standard deviation of 1.1. For the 17 with this ligand, the mean error was +0.6, with a standard deviation of 1.3.", "scatter": "Independent searches of one solute's outer waters scatter by about 6 kJ/mol, which here is a standard deviation of about 1.5 in the value.", "log₁₀ K of binding": {"ωB97M-V": 1.5, "PBE0-D3(BJ)": -0.6, "r²SCAN-D4": 0.9}, "agreement": "The 3 methods differ in sign, and span 2.1, or 140% of ωB97M-V's value. They share the structures and the model of the water, whose errors aren't in that spread."}, {"model": "with no outer waters", "equation": "[Y(C₂H₃O₂)(H₂O)₆]²⁺ + C₂H₃O₂⁻ ⇌ [Y(C₂H₃O₂)₂(H₂O)₅]⁺ + H₂O", "known_error": "Against 553 binding constants that were measured, or follow from measured constants, ωB97M-V's values with no outer waters were 9.3 powers of ten off on average (185% of their mean size), with a mean error of +9.3. The other methods' average misses were: PBE0-D3(BJ) 10.0, r²SCAN-D4 10.1, LC-ωPBE-D3(BJ) 10.4, CCSD(T) 9.1 (on 188). Between like-charged cases that differ only in the ion or the ligand, the 2741 changes were off by 121% of their measured mean size, and 93% of the 1754 of a power of ten or more had the right sign. Within one oxidation state, the 2708 changes were off by 120% of their measured mean size, and 93% of the 1736 of a power of ten or more had the right sign. The check of ωB97M-V, whose marks were 2 powers of ten, 50% and 85%, was missed. For the 270 with a ligand that we class, like this one, as binding by one donor, the mean error was +6.9, with a standard deviation of 5.1. For the 137 with this case's charges, the mean error was +7.7, with a standard deviation of 4.2. For the 5 with this ion, the mean error was +8.9, with a standard deviation of 4.3. For the 17 with this ligand, the mean error was +5.8, with a standard deviation of 2.4.", "log₁₀ K of binding": {"ωB97M-V": 8.3, "PBE0-D3(BJ)": 7.1, "r²SCAN-D4": 8.5, "LC-ωPBE-D3(BJ)": 7.2}, "agreement": "The 4 methods agree in sign, and span 1.4, or 17% of ωB97M-V's value. They share the structures and the model of the water, whose errors aren't in that spread.", "in_another_continuum": {"ωB97M-V in C-PCM": 15.9}}], "free_energy's_parts_kJ_per_mol": {"ωB97M-V energy in a vacuum": -955.4, "ωB97M-V SMD solvation": 884.7, "B3LYP-D4 nuclear motion, with spin and symmetry": 23.5, "total with no outer waters": -47.2, "ωB97M-V change to the model with outer waters": 38.6, "total with 12 outer waters": -8.6}, "species": [{"species": "[Y(C₂H₃O₂)(H₂O)₆]²⁺", "spin": "singlet", "coordination_number": 8, "shape": "dodecahedral", "bonds_to_the_centre": [{"donor": "carboxyl O of C₂H₃O₂", "B3LYP-D4_lengths_Å": [2.367, 2.401], "ωB97M-V_bond_orders": [0.34, 0.31]}, {"donor": "H₂O", "B3LYP-D4_lengths_Å": [2.39, 2.396, 2.399, 2.402, 2.407, 2.426], "ωB97M-V_bond_orders": [0.33, 0.32, 0.32, 0.32, 0.3, 0.3]}], "ωB97M-V_charges_e": {"Y": 1.5, "C₂H₃O₂": -0.58, "H₂O, on average": 0.18}, "most_positive_proton": {"on": "O", "ωB97M-V_charge_e": 0.437, "B3LYP-D4_bond_length_Å": 0.971}, "ωB97M-V_levels_eV": {"highest filled": -10.855, "lowest empty": 0.326}, "ωB97M-V_dipole_D": 15.76, "ωB97M-V_SMD_solvation_energy_kJ_per_mol": -936.9, "B3LYP-D4_zero_point_energy_kJ_per_mol": 511.3, "symmetry_number": 1, "searched": {"relaxations by the learned potential": 176, "constitutions ranked by DFT": 21, "forms that DFT began to relax": 9}, "other_forms": [{"form": "[Y(C₂H₃O₂)(H₂O)₇]²⁺", "spin": "singlet", "shape": "square antiprismatic", "donors": {"carboxyl O of C₂H₃O₂": 1, "H₂O": 7}, "free_energy_above_it_with_no_outer_waters_kJ_per_mol": {"ωB97M-V": 5.1, "PBE0-D3(BJ)": 3.6, "r²SCAN-D4": 1.8, "LC-ωPBE-D3(BJ)": 7.9}}, {"form": "[Y(C₂H₃O₂)(H₂O)₈]²⁺", "spin": "singlet", "shape": "tricapped trigonal prismatic", "donors": {"carboxyl O of C₂H₃O₂": 1, "H₂O": 8}, "free_energy_above_it_with_no_outer_waters_kJ_per_mol": {"ωB97M-V": 18.6, "PBE0-D3(BJ)": 22.7, "r²SCAN-D4": 13.6, "LC-ωPBE-D3(BJ)": 28.7}}], "forms_compared_with_outer_waters": {"about": "Each is from its own search, and as DFT left it. Their free energies are by ωB97M-V and the learned potential's vibrations, and are unsure by about 10 kJ/mol. ", "forms": [{"form": "[Y(C₂H₃O₂)(H₂O)₆]²⁺", "spin": "singlet", "shape": "dodecahedral", "donors": {"carboxyl O of C₂H₃O₂": 2, "H₂O": 6}, "free_energy_kJ_per_mol": 0}, {"form": "[Y(C₂H₃O₂)(H₂O)₇]²⁺", "spin": "singlet", "shape": "dodecahedral", "donors": {"carboxyl O of C₂H₃O₂": 1, "H₂O": 7}, "free_energy_kJ_per_mol": 10}, {"form": "[Y(C₂H₃O₂)(H₂O)₈]²⁺", "spin": "singlet", "shape": "capped square antiprismatic", "donors": {"carboxyl O of C₂H₃O₂": 1, "H₂O": 8}, "free_energy_kJ_per_mol": 23}, {"form": "[Y(C₂H₃O₂)(H₂O)₈]²⁺", "spin": "singlet", "shape": "tricapped trigonal prismatic", "donors": {"carboxyl O of C₂H₃O₂": 1, "H₂O": 8}, "free_energy_kJ_per_mol": 36}]}, "its_clusters_with_outer_waters": [{"hydrogen_bonds_given_to_the_outer_waters": 11, "hydrogen_bonds_taken_from_them": 3, "ωB97M-V_charge_on_them_e": 0.6, "B3LYP-D4_bonds_to_the_centre_Å": {"carboxyl O of C₂H₃O₂": [2.413, 2.435], "H₂O": [2.36, 2.363, 2.397, 2.423, 2.434, 2.443]}, "ωB97M-V_chemical_potential_less_that_with_no_outer_waters_kJ_per_mol": -28.8}]}, {"species": "C₂H₃O₂⁻", "spin": "singlet", "ωB97M-V_most_negative_donor's_charge_e": -0.8, "ωB97M-V_levels_eV": {"highest filled": -9.431, "lowest empty": 1.207}, "ωB97M-V_dipole_D": 5.56, "ωB97M-V_SMD_solvation_energy_kJ_per_mol": -301.2, "B3LYP-D4_zero_point_energy_kJ_per_mol": 126.5, "symmetry_number": 1, "searched": {"relaxations by the learned potential": 132, "constitutions ranked by DFT": 1, "forms that DFT began to relax": 1}, "its_clusters_with_outer_waters": [{"hydrogen_bonds_given_to_the_outer_waters": 0, "hydrogen_bonds_taken_from_them": 5, "ωB97M-V_charge_on_them_e": -0.38, "ωB97M-V_chemical_potential_less_that_with_no_outer_waters_kJ_per_mol": -10.3}, {"hydrogen_bonds_given_to_the_outer_waters": 0, "hydrogen_bonds_taken_from_them": 6, "ωB97M-V_charge_on_them_e": -0.39, "ωB97M-V_chemical_potential_less_that_with_no_outer_waters_kJ_per_mol": -15.6}, {"hydrogen_bonds_given_to_the_outer_waters": 0, "hydrogen_bonds_taken_from_them": 5, "ωB97M-V_charge_on_them_e": -0.39, "ωB97M-V_chemical_potential_less_that_with_no_outer_waters_kJ_per_mol": -14.6}]}, {"species": "[Y(C₂H₃O₂)₂(H₂O)₅]⁺", "spin": "singlet", "coordination_number": 9, "shape": "tricapped trigonal prismatic", "bonds_to_the_centre": [{"donor": "carboxyl O of C₂H₃O₂", "B3LYP-D4_lengths_Å": [2.411, 2.417, 2.445, 2.456], "ωB97M-V_bond_orders": [0.31, 0.31, 0.29, 0.28]}, {"donor": "H₂O", "B3LYP-D4_lengths_Å": [2.431, 2.436, 2.437, 2.439, 2.469], "ωB97M-V_bond_orders": [0.29, 0.29, 0.29, 0.29, 0.27]}], "ωB97M-V_charges_e": {"Y": 1.41, "C₂H₃O₂, on average": -0.61, "H₂O, on average": 0.16}, "most_positive_proton": {"on": "O", "ωB97M-V_charge_e": 0.43, "B3LYP-D4_bond_length_Å": 0.971}, "ωB97M-V_levels_eV": {"highest filled": -10.599, "lowest empty": 0.466}, "ωB97M-V_dipole_D": 4.06, "ωB97M-V_SMD_solvation_energy_kJ_per_mol": -322.6, "B3LYP-D4_zero_point_energy_kJ_per_mol": 580.0, "symmetry_number": 1.0, "searched": {"relaxations by the learned potential": 220, "constitutions ranked by DFT": 32, "forms that DFT began to relax": 9}, "other_forms": [{"form": "[Y(C₂H₃O₂)₂(H₂O)₄]⁺", "spin": "singlet", "shape": "dodecahedral", "donors": {"carboxyl O of C₂H₃O₂": 4, "H₂O": 4}, "free_energy_above_it_with_no_outer_waters_kJ_per_mol": {"ωB97M-V": -0.9, "PBE0-D3(BJ)": -6.8, "r²SCAN-D4": 0.4, "LC-ωPBE-D3(BJ)": -7.7}}, {"form": "[Y(C₂H₃O₂)₂(H₂O)₇]⁺", "spin": "singlet", "shape": "tricapped trigonal prismatic", "donors": {"carboxyl O of C₂H₃O₂": 2, "H₂O": 7}, "free_energy_above_it_with_no_outer_waters_kJ_per_mol": {"ωB97M-V": 29.6, "PBE0-D3(BJ)": 25.8, "r²SCAN-D4": 21.9, "LC-ωPBE-D3(BJ)": 35.8}}], "B3LYP-D4_harmonic_wavenumbers_cm⁻¹": "26 34 43 49 63 65 68 82 94 102 113 117 122 129 134 140 144 151 164 168 174 180 185 189 214 226 230 253 266 273 276 321 334 347 350 352 455 465 470 475 479 486 492 614 616 684 693 957 960 1015 1015 1048 1048 1348 1348 1394 1395 1421 1422 1492 1494 1525 1527 1560 1568 1569 1571 1577 3043 3043 3128 3128 3165 3165 3752 3755 3756 3757 3758 3829 3831 3834 3834 3836", "B3LYP-D4_atoms_Å": "Y 0.000 0.000 0.000; O -2.350 0.288 0.490; C -2.553 -0.949 0.709; C -3.907 -1.432 1.153; O -1.588 -1.765 0.582; H -4.700 -0.760 0.801; H -3.921 -1.435 2.256; H -4.087 -2.460 0.809; O 2.214 0.843 0.450; C 2.625 0.701 -0.747; C 4.042 1.051 -1.111; O 1.832 0.229 -1.619; H 4.660 0.147 -0.977; H 4.436 1.835 -0.452; H 4.111 1.357 -2.164; O -0.625 1.835 -1.480; O -0.243 2.105 1.266; O 1.219 -2.109 0.028; O -0.817 -0.978 -2.071; O 0.253 -0.505 2.371; H -0.058 1.944 -2.260; H -0.578 2.680 -1.004; H 0.536 2.372 1.779; H -0.986 2.127 1.889; H 1.755 -2.287 -0.762; H 0.642 -2.883 0.130; H -0.208 -0.908 -2.824; H -1.062 -1.915 -2.019; H 0.363 -1.444 2.590; H 0.988 -0.050 2.813", "forms_compared_with_outer_waters": {"about": "Each is from its own search, and as DFT left it. Their free energies are by ωB97M-V and the learned potential's vibrations, and are unsure by about 10 kJ/mol. ", "forms": [{"form": "[Y(C₂H₃O₂)₂(H₂O)₅]⁺", "spin": "singlet", "shape": "tricapped trigonal prismatic", "donors": {"carboxyl O of C₂H₃O₂": 4, "H₂O": 5}, "free_energy_kJ_per_mol": 0}, {"form": "[Y(C₂H₃O₂)₂(H₂O)₆]⁺", "spin": "singlet", "shape": "square antiprismatic", "donors": {"carboxyl O of C₂H₃O₂": 2, "H₂O": 6}, "free_energy_kJ_per_mol": 16}]}, "its_clusters_with_outer_waters": [{"hydrogen_bonds_given_to_the_outer_waters": 10, "hydrogen_bonds_taken_from_them": 10, "ωB97M-V_charge_on_them_e": 0.18, "B3LYP-D4_bonds_to_the_centre_Å": {"carboxyl O of C₂H₃O₂": [2.44, 2.444, 2.527, 2.534], "H₂O": [2.418, 2.421, 2.423, 2.434, 2.504]}, "ωB97M-V_chemical_potential_less_that_with_no_outer_waters_kJ_per_mol": -12.8}], "the_first_cluster's_B3LYP-D4_atoms_Å": "Y 0.000 0.000 0.000; O -2.356 0.516 0.398; C -2.773 -0.690 0.404; C -4.235 -0.974 0.587; O -1.930 -1.614 0.231; H -4.759 -0.670 -0.334; H -4.635 -0.365 1.410; H -4.417 -2.039 0.771; O 2.282 0.506 0.699; C 2.805 0.491 -0.456; C 4.239 0.882 -0.664; O 2.076 0.158 -1.444; H 4.803 0.840 0.276; H 4.255 1.918 -1.042; H 4.704 0.242 -1.426; O -0.205 2.075 -1.231; O 0.009 1.915 1.614; O 0.863 -2.250 -0.254; O -0.798 -0.586 -2.223; O -0.025 -0.879 2.252; H -0.169 2.142 -2.221; H 0.350 2.813 -0.881; H 0.582 1.715 2.385; H -0.881 2.154 1.985; H 1.705 -2.418 -0.743; H 0.855 -2.824 0.548; H -0.127 -0.398 -2.921; H -0.957 -1.561 -2.288; H 0.105 -1.852 2.331; H 0.638 -0.460 2.839; O -2.146 -4.173 1.097; H -2.134 -4.769 0.333; H -2.169 -3.261 0.710; O -2.821 1.002 -3.392; H -3.042 1.631 -2.675; H -2.230 0.353 -2.951; O -0.359 2.305 -3.941; H 0.230 1.557 -4.178; H -1.261 1.914 -3.936; O -0.910 -3.320 -2.140; H -0.398 -3.722 -2.858; H -0.255 -3.148 -1.426; O -2.952 2.724 -1.097; H -3.059 1.937 -0.519; H -1.975 2.738 -1.190; O 1.254 3.901 0.187; H 0.833 4.769 0.279; H 0.839 3.335 0.879; O 1.257 0.068 -3.998; H 1.682 -0.566 -4.594; H 1.826 0.133 -3.198; O -3.356 4.566 0.924; H -3.227 4.006 0.119; H -2.693 5.268 0.849; O -2.526 2.378 2.449; H -2.823 3.211 2.014; H -2.732 1.681 1.791; O 3.074 -2.499 -1.833; H 2.867 -2.997 -2.639; H 2.921 -1.563 -2.068; O 1.889 0.813 3.344; H 2.476 1.065 4.072; H 2.438 0.754 2.534; O 0.318 -3.585 2.045; H 0.768 -4.233 2.606; H -0.558 -3.972 1.786"}], "run_times": ["a search by a learned potential (OrbMol-v2, with a cheap continuum), with single points and forces by B3LYP-D4 in C-PCM water in PySCF (32 atoms): 1,465 s on 8 vCPUs (Intel Xeon).", "relaxation of the likeliest forms by B3LYP-D4 in C-PCM water, in PySCF, 2 runs (32 to 36 atoms): 1,211 to 1,550 s each on 16 vCPUs (AMD EPYC, Intel Xeon).", "a search by a learned potential (OrbMol-v2, with a cheap continuum), with single points by B3LYP-D4 in C-PCM water in PySCF, 2 runs (3 to 7 atoms): 18 to 34 s each on 8 vCPUs (AMD EPYC, Intel Xeon).", "relaxation of the likeliest forms by B3LYP-D4 in C-PCM water, in PySCF, 2 runs (3 to 7 atoms): 17 to 29 s each on 4 vCPUs (AMD EPYC).", "vibrations by B3LYP-D4 in C-PCM water, in PySCF, 2 runs (3 to 7 atoms): 5 to 31 s each on 4 vCPUs (AMD EPYC).", "def2-TZVPD single points in PySCF, in four functionals in SMD water, and in ωB97M-V also in C-PCM and a vacuum, 4 runs (3 to 26 atoms): 11 to 876 s each on 4 vCPUs (AMD EPYC).", "def2-TZVPD single points in PySCF, in four functionals in SMD water, and in ωB97M-V also in C-PCM and a vacuum, 6 runs (27 to 36 atoms): 590 to 1,610 s each on 8 vCPUs (AMD EPYC, Intel Xeon).", "vibrations by B3LYP-D4 in C-PCM water, in PySCF, 5 runs (26 to 32 atoms): 707 to 1,707 s each on 16 vCPUs (AMD EPYC).", "a search for forms with more bound waters by a learned potential (OrbMol-v2, with a cheap continuum), with single points by B3LYP-D4 in C-PCM water in PySCF (32 atoms): 145 s on 8 vCPUs (AMD EPYC).", "a search of outer waters by a learned potential (OrbMol-v2, with a cheap continuum), 9 runs (43 to 72 atoms): 577 to 1,939 s each on 32 vCPUs (AMD EPYC).", "relaxation with outer waters by B3LYP-D4 in C-PCM water, in PySCF, 5 runs (65 to 72 atoms): 618 to 2,289 s each on 32 vCPUs (AMD EPYC, Intel Xeon).", "def2-TZVPD single points in PySCF, in three functionals in SMD water, 5 runs (62 to 68 atoms): 1,127 to 1,630 s each on 32 vCPUs (AMD EPYC, Intel Xeon).", "relaxation with outer waters by B3LYP-D4 in C-PCM water, in PySCF, 4 runs (43 to 62 atoms): 378 to 845 s each on 16 vCPUs (AMD EPYC).", "vibrations with outer waters by B3LYP-D4 in C-PCM water, in PySCF, 10 runs (43 to 66 atoms): 1,061 to 7,053 s each on 32 vCPUs (AMD EPYC, Intel Xeon).", "def2-TZVPD single points in PySCF, in three functionals in SMD water, 3 runs (43 atoms): 897 to 1,159 s each on 8 vCPUs (AMD EPYC).", "a search by a learned potential (OrbMol-v2, with a cheap continuum), with single points and forces by B3LYP-D4 in C-PCM water in PySCF (36 atoms): 1,193 s on 16 vCPUs (Intel Xeon).", "vibrations by B3LYP-D4 in C-PCM water, in PySCF (36 atoms): 1,669 s on 32 vCPUs (AMD EPYC).", "def2-TZVPD single points in PySCF, in three functionals in SMD water (72 atoms): 1,948 s on 60 vCPUs (AMD EPYC)."]}